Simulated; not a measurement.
{"formula": "Al2Si2O7", "space_group": "C2/m", "property": "orbital make-up of the electronic states", "method": {"name": "r²SCAN, with Löwdin's projections of the states", "program": "our DFT code", "known_error": "In our tests on 61 crystals, our DFT code and VASP agreed within 0.05 eV on a centre and 1 point on a share nine times in ten, but another choice of orbitals often changes a share by 10 to 60% of itself, and typically moves a centre by 0.1 eV, or by 0.3 for an early metal's d and 0.7 for a metal's p."}, "notes": ["Our DFT code projects the states on free atoms' orbitals, made orthogonal by Löwdin's method, and our own script averages over energy, so counts and shares are approximate.", "A shell's centre is the mean energy of the middle 80% of its filled states, over all its element's atoms, and its marks are the means around their 10% and 90% points. Its count includes its share of the bonds, so a formally empty shell has one too.", "What a shell has below the lowest energy that is counted, as in the 2s bands of N, O and F, is left out, so its count can be short.", "Energies are from the valence-band top, and states are counted down to −12 eV. A shell may have gaps between its marks, so its centre is a mean and needn't be a level. Weight in a distant band can pull a mark far out, and the centre too.", "The shares of the highest filled and the lowest empty state are means over any states that are degenerate with them. Those within 0.3 eV can differ, since a flatter band nearby can outweigh that state.", "The remaining notes are on the crystal's structure and ground state.", "The gap in r²SCAN is typically 20 to 30% too narrow, by our tests."], "caution": "Some of these results are doubtful; see the notes after them.", "values": {"filled_shells": {"Al 3p": {"electrons_per_atom": 0.7, "centre_eV": -3.89, "lower_mark_eV": -6.1, "upper_mark_eV": -1.6}, "Si 3p": {"electrons_per_atom": 0.9, "centre_eV": -4.6, "lower_mark_eV": -6.6, "upper_mark_eV": -2.1}, "O 2p": {"electrons_per_atom": 5.2, "centre_eV": -2.78, "lower_mark_eV": -6.3, "upper_mark_eV": -0.5}}, "shares_within_0.3_eV_of_the_valence_band_top_percent": {"O 2p": 97, "Al 3p": 1, "the rest": 2}, "shares_within_0.3_eV_of_the_conduction_band_bottom_percent": {"Al 3p": 5, "O 2p": 2, "Si 3p": 1, "the rest": 91}, "shares_of_the_highest_filled_state_percent": {"O 2p": 98, "Al 3p": 1, "the rest": 1}, "shares_of_the_lowest_empty_state_percent": {"Al 3p": 2, "O 2p": 1, "the rest": 98}}, "structure": {"cell": {"a": 6.014, "b": 7.963, "c": 4.63, "beta": 104.07}, "sites": [["Al", "4g", 0, 0.3137, 0], ["Si", "4i", 0.233, 0, 0.4004], ["O", "2c", 0, 0, 0.5], ["O", "4i", 0.413, 0, 0.7333], ["O", "8j", 0.2307, 0.1702, 0.2038]], "relaxed_in": "r²SCAN", "starting_structure": "a calculated one from the Open Quantum Materials Database"}, "ground_state": {"method": "r²SCAN", "program": "our DFT code", "energy_above_hull_meV_per_atom": 81, "magnetic_order": "none"}, "notes_on_the_results": {"notes": ["The rest of the states lies in shells that aren't named, such as most elements' outer s, or in no orbital, as between the atoms. At the conduction-band bottom it is so large that the named shells are a poor description.", "The remaining notes are on the crystal's structure and ground state.", "Another structure of this formula, one from the Materials Project in space group C2/c, lies 73 meV per atom below the crystal."]}, "run_times": {"this_property": ["Our DFT code, r²SCAN single point with density of states (11 atoms, 6×6×6 k-mesh, 1,872-point k-mesh for the density of states): 11 s on 16 vCPUs (AMD EPYC)."]}}